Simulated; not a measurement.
{"formula": "MgInAlTe4", "space_group": "I-4", "property": "point defect", "of": {"defect": "In vacancy"}, "method": {"name": "HSE06 supercell at one k-point, with the atoms held where r²SCAN+rVV10 left them after a search in PBEsol, and corrected for its size", "program": "VASP 6.6.1, with our DFT code for the band gap and the permittivities, our DFT code for the search for higher spins, and pydefect 0.10.1 for the correction"}, "notes": ["Charges from +1 to −3 were calculated, in a supercell of 56 atoms whose images lie 12.4 Å apart. There, at one mean-value k-point, away from Γ, VASP relaxed 28 defect structures with PBEsol, and then, with r²SCAN+rVV10, the best at each charge that the defect held. A relaxation stops, often at its first step in the second functional, once it is predicted to gain under 4 meV more in the first or 8 meV in the second, and that gain is counted. One that runs out of steps may have up to 50 meV left. The size correction (after Kumagai and Oba) uses a static permittivity of 9.2 to 10.1 by axis.", "At a charge of −1 or above, the vacancy's holes can bond the anions around it in many ways. So further starting structures brought those anions together, or moved one towards the empty site. The most promising new structures, if any, were also relaxed in r²SCAN+rVV10, and count where it finds them clearly lower. A still lower one isn't ruled out.", "Only the nearest neighbours are listed, so longer bonds may be left out.", "The remaining notes are on the crystal's structure and ground state.", "The gap in r²SCAN+rVV10 is typically 20 to 30% too narrow, by our tests.", "With spin–orbit coupling a gap in r²SCAN+rVV10 is usually too narrow, so it needn't be nearer the real one than the gap without."], "caution": "Some of these results are doubtful; see the notes after them.", "values": {"host_band_gap_eV": 2.18, "stable_charges": [1, 0, -1, -2, -3], "further_charges_may_be_stable": true, "transition_levels": [{"charges": "+1/0", "above_valence_band_eV": 1.04, "below_conduction_band_eV": 1.14}, {"charges": "0/-1", "above_valence_band_eV": 1.09, "below_conduction_band_eV": 1.1}, {"charges": "-1/-2", "above_valence_band_eV": null, "below_conduction_band_eV": null}, {"charges": "-2/-3", "above_valence_band_eV": null, "below_conduction_band_eV": null}]}, "structure": {"cell": {"a": 6.198, "c": 12.212}, "sites": [["Mg", "2a", 0, 0, 0], ["In", "2c", 0, 0.5, 0.25], ["Al", "2b", 0, 0, 0.5], ["Te", "8g", 0.2144, 0.2608, 0.6303]], "relaxed_in": "r²SCAN+rVV10", "starting_structure": "a calculated one, made by putting other elements into a structure from the Materials Project or the Crystallography Open Database and relaxing it with the learned potential PET-OMat"}, "ground_state": {"method": "r²SCAN+rVV10", "program": "our DFT code", "energy_above_hull_meV_per_atom": 0, "magnetic_order": "none"}, "notes_on_the_results": {"notes": ["VASP then ran HSE06 on five of the defect's structures and on the perfect cell, with the atoms held. Those are the states that were stable in r²SCAN or might become so, and the hybrid hasn't tested any other charge. The valence-band top is the perfect cell's highest level, moved by r²SCAN's step from its k-point to the true top, and the gap of 2.2 eV is HSE06's by our DFT code. These values leave out spin–orbit coupling, which narrows the ground state's gap by 0.24 eV.", "A hybrid can put a charge's structures and spins in another order than r²SCAN+rVV10 does, and tends to favour bonds between anions. So any other one that r²SCAN+rVV10 had relaxed was to be repeated too, if by r²SCAN+rVV10's differences of energy it would come within 0.2 eV of being stable in HSE06, or within 0.8 eV where it has more such bonds than r²SCAN+rVV10's choice. That added one run, at a charge of −1, but that changes none of the stable states.", "As the Fermi level rises through the gap, the defect's charge goes from +1 to 0, then −1, then −2, then −3. (+1/0) lies 1.04 eV above the valence-band top and 1.14 eV below the conduction-band bottom. (0/−1) lies 1.09 eV above the valence-band top and 1.10 eV below the conduction-band bottom.", "At a charge of −3, its 4 nearest Te (at first 2.81 Å away) move about 0.2 Å inwards. At a charge of −2, with one unpaired electron and 89% of the atoms' spin on two Te, its 4 nearest Te (at first 2.81 Å away) move by 0.1 to 0.6 Å inwards. At a charge of −1, one Te atom nearby moves 1.0 Å towards the site, and then has 1 Al at 2.72 Å, 1 Te at 2.86 Å and 1 Mg at 2.88 Å, while one other Te atom moves 1.0 Å towards the site. At a charge of 0, with one unpaired electron and 89% of the atoms' spin on two Te, one Te atom nearby moves 1.0 Å towards the site, and then has 1 Al at 2.70 Å, 1 Mg at 2.86 Å and 1 Te at 2.87 Å, while 3 other Te atoms move 0.6 to 1.0 Å towards the site. At a charge of +1, one Te atom nearby moves 1.0 Å towards the site, and then has 1 Al at 2.70 Å, 1 Te at 2.86 Å and 1 Mg at 2.87 Å, while 3 other Te atoms move 1.0 Å towards the site, and 4 atoms have between them formed 2 Te–Te bonds of 2.86 Å.", "Where a closed shell's last filled and first empty orbitals lay close in energy and were at least partly localised, our DFT code relaxed it in r²SCAN+rVV10 both without spin and as a triplet. For the charge of −1, where they lay 0.76 eV apart, the triplet lies 0.08 eV higher than the closed shell. So the spin at −1 is unsure in r²SCAN+rVV10. Our DFT code then ran HSE06 on both spins, each held at its own structure in r²SCAN+rVV10. In HSE06 the triplet at −1 is 0.22 eV higher than the closed shell. No state with opposed spins and no net moment was sought.", "The study in r²SCAN has these doubts, which the hybrid hasn't tested. With the Fermi level at the conduction-band bottom, Mg on In's site and a distant vacancy of Mg together cost 1.4 eV less, so there this vacancy may turn into such a pair.", "The charges 0 and −2 are stable by 0.10 eV at most, which is within this method's error, so they may not all be stable.", "Separate calculations, on this crystal or similar ones, suggest that, at a charge of −2 or −3, the vacancy may have a lower structure than this search found, in which an atom of another element has left its own site for the empty one. So the values that this is estimated to change most aren't given, and others may be off by some tenths of an eV. The other values and notes are for the structures that were found, which may persist behind a barrier that wasn't calculated."], "on_the_method": {"known_error": "This sort of defect wasn't checked systematically, but donors' levels deeper than 0.1 eV were 0.3 eV from measured ones on average, and anion vacancies' 0.5 eV."}}, "run_times": {"this_property": ["Our DFT code, r²SCAN single point, 2 runs (7 atoms): 9 s (36 k-points) and 17 s (200 k-points) on 4 vCPUs (AMD EPYC).", "Our DFT code, r²SCAN single point with band energies, 2 runs (7 atoms, 36 k-points): 12 s (bands at 27 k-points) and 20 s (bands at 62 k-points) on 4 vCPUs (AMD EPYC).", "Our DFT code, HSE06 single point with band energies (7 atoms, 4×4×4 k-mesh, bands at 2 k-points): 43 s on 16 vCPUs (AMD EPYC).", "Our DFT code, r²SCAN single point with band energies (7 atoms, 75 k-points, bands at 4 k-points): 11 s on 4 vCPUs (Intel Xeon 6975P-C).", "Our DFT code, r²SCAN DFPT Γ-point phonons, permittivity and Born charges with their ground state (7 atoms, 75 k-points, 7×7×7 k-mesh for the density and further k-points of its own for the field's response): 2.9 min on 4 vCPUs (AMD EPYC).", "pydefect, finite-size charge corrections, 36 runs: 2 to 3 s each on 4 vCPUs, summing to 91 s.", "Our DFT code, r²SCAN+rVV10 relaxation of a supercell's atoms, to compare its spins, 2 runs (55 atoms, 1 k-point): 79 s (3 steps) and 26 min (spin-polarised, 7 steps) on 4 vCPUs (Intel Xeon).", "Our DFT code, HSE06 single point of a supercell, to compare its spins, 2 runs (55 atoms, 1 k-point): 4.8 min and 7.7 min (spin-polarised) on 4 vCPUs (Intel Xeon).", "Its runs, timed or not, include those on the perfect crystal, and the semilocal search for the defect's structures."]}}